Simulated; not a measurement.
{"formula": "BeCdGe2P4", "space_group": "I-4", "property": "point defect", "of": {"defect": "C on P's site"}, "method": {"name": "r²SCAN supercell at one k-point, searched from several starting structures in PBEsol, corrected for its size, and set against HSE06's band edges", "program": "VASP 6.6.1, with our DFT code for the band edges and the permittivity, and pydefect 0.10.1 for the correction", "known_error": "Twenty-four acceptors' levels were 0.26 eV from measured ones on average, and mostly too deep; formation energies were 0.5 eV off for Schottky and Frenkel pairs, nearly all in halides, and a like calculation of neutral oxygen vacancies was 0.8 eV off."}, "notes": ["Charges from +1 to −1 were calculated, in a supercell of 48 atoms whose images lie 10.1 Å apart. There, at one mean-value k-point, away from Γ, VASP relaxed ten defect structures with PBEsol, and then, with r²SCAN, the best at each charge that the defect held. A relaxation stops, often at its first step in the second functional, once it is predicted to gain under 4 meV more in the first or 8 meV in the second, and that gain is counted. One that runs out of steps may have up to 50 meV left. The size correction (after Kumagai and Oba) uses a static permittivity of 12.0 to 12.4 by axis.", "Only the nearest neighbours are listed, so longer bonds may be left out.", "The remaining notes are on the crystal's structure and ground state.", "The gap in r²SCAN is typically 20 to 30% too narrow, by our tests."], "caution": "Some of these results are doubtful; see the notes after them.", "structure": {"cell": {"a": 5.444, "c": 10.735}, "sites": [["Be", "2a", 0, 0, 0], ["Cd", "2c", 0, 0.5, 0.25], ["Ge", "2b", 0, 0, 0.5], ["Ge", "2d", 0, 0.5, 0.75], ["P", "8g", 0.2247, 0.2538, 0.8854]], "relaxed_in": "r²SCAN", "starting_structure": "a calculated one from the Open Quantum Materials Database"}, "values": {"host_band_gap_eV": 1.72, "stable_charges": [0, -1], "transition_levels": [{"charges": "0/-1", "above_valence_band_eV": 0.04, "below_conduction_band_eV": 1.68, "kind": "shallow acceptor"}], "formation_energy_with_fermi_level_at_valence_band_top_eV": {"0": 2.87, "-1": 2.9}, "formation_energy_with_fermi_level_in_mid_gap_eV": 2.04, "growth_for_these_energies": {"favours_the_defect": "most", "chemical_potentials_from_elements_at_0_K_eV": {"C": 0.0, "P": -0.32}, "in_equilibrium_with": ["the phases into which the crystal would decompose, in its place", "elemental C", "elemental Ge", "solid CdGeP₂ from the Materials Project", "solid Cd₃P₂ from the Materials Project"]}}, "ground_state": {"method": "r²SCAN", "program": "our DFT code", "energy_above_hull_meV_per_atom": 44, "magnetic_order": "none"}, "notes_on_the_results": {"notes": ["Aligned by the mean electrostatic potential, HSE06's valence-band top lies 0.28 eV below r²SCAN's, and its conduction-band bottom 0.17 eV above r²SCAN's, whose gap is 1.27 eV with the supercell's settings. Unless it is said below, a deep level stays put while those edges move, so its depth changes by that edge's shift.", "The level (0/−1) is shallow: no deeper state of its hole was found by a search that began in PBEsol, and a hydrogen-like model with a calculated band mass of 0.39 free-electron masses binds it by roughly 0.036 eV.", "At a charge of −1, it has 1 Be at 1.84 Å, 2 Ge at 1.98 Å and 1 Cd at 2.26 Å, where P had 1 Be at 2.22 Å, 2 Ge at 2.32 to 2.36 Å and 1 Cd at 2.50 Å.", "These energies put the crystal 44 meV per atom above its competing phases of other formulas, so it is taken as level with them, which narrows the chemical potentials' range or fixes them.", "With the Fermi level at the valence-band top, the formation energy is 3.67 eV at a charge of +1. By these runs that charge is never stable, and in a larger cell the defect may not keep it."]}, "run_times": {"this_property": ["Our DFT code, r²SCAN single point (8 atoms, 75 k-points): 9 s on 4 vCPUs (Intel Xeon Platinum 8259CL).", "Our DFT code, HSE06 single point with band energies (8 atoms, 5×5×5 k-mesh, bands at 4 k-points): 77 s on 16 vCPUs (Intel Xeon).", "Our DFT code, r²SCAN single point with band energies (8 atoms, 128 k-points, bands at 4 k-points): 9 s on 4 vCPUs (Intel Xeon).", "Our DFT code, r²SCAN DFPT Γ-point phonons, permittivity and Born charges with their ground state (8 atoms, 5×5×5 k-mesh, further k-points of its own for the field's response): 23 s on 16 vCPUs (AMD EPYC).", "pydefect, finite-size charge corrections, 9 runs: 2 s each on 4 vCPUs (AMD EPYC), summing to 18 s.", "Its runs, timed or not, include those on the perfect crystal, and any on an element, but not those behind its hull of competing phases."]}}